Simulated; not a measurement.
{"formula": "TiSeS", "space_group": "P2_1/m", "property": "Bader charges", "method": {"name": "r²SCAN+rVV10, with Bader's analysis of the density", "program": "our DFT code", "known_error": "In our tests on over 100 crystals, our DFT code's and VASP's mean charges of an element differed by 0.01 e in the median, and by about 0.3 e at most, in perchlorates, where our DFT code's match a calculation with all the electrons."}, "notes": ["A Bader charge is not an oxidation state: in a salt it's usually smaller, and in an alloy it also counts how the atoms share the space.", "Our own script averages the atoms' charges, and gives any maximum of the density on a bond between two like atoms of a non-metal or metalloid to those atoms.", "Electrons between the atoms, as in an electride, count as an atom's unless the density has a maximum there."], "structure": {"cell": {"a": 6.021, "b": 3.475, "c": 5.972, "beta": 90.84}, "sites": [["Ti", "2e", 0.243, 0.25, 0.0041], ["Se", "2e", 0.5865, 0.25, 0.2573], ["S", "2e", 0.9126, 0.25, 0.7672]], "relaxed_in": "r²SCAN+rVV10", "starting_structure": "a calculated one from the Open Quantum Materials Database"}, "values": {"mean_charges_e": {"Ti": 1.78, "Se": -0.82, "S": -0.96}, "mean_basin_volumes_Å3": {"Ti": 9.1, "Se": 27.8, "S": 25.6}}, "ground_state": {"method": "r²SCAN+rVV10", "program": "our DFT code", "energy_above_hull_meV_per_atom": 1, "magnetic_order": "none"}, "run_times": {"this_property": ["Our DFT code, r²SCAN+rVV10 single point with Bader charges (6 atoms, 672 k-points): 13 s on 16 vCPUs (Intel Xeon)."]}}